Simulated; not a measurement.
{"step": "Ni(CH2CHCH2)(Cp)* → Ni(cyclo[CCHCHCHCH])(CH2CHCH2)* + H*", "covered_by": "CH2CHCH2*, 2 in the cell, or 1.9 a nm²", "abbreviations": {"Cp": "cyclopentadienyl, C5H5"}, "face": "δ-Ni₂Si(100)", "about": "Part of a network of reactions for the thermal atomic layer deposition of Ni2Si on itself. The slab was cut from the crystal at rev-vdW-DF2's lattice (a = 5.016, b = 3.715, c = 7.040 Å), and is 6.9 Å thick, with its lowest 44% of atoms held and Ni outermost. In rev-vdW-DF2 it had the lowest surface energy, by only 1 to 3%, of 57 endings of 9 low-index faces that aren't polar, each in its smallest cell, at chemical potentials midway between those of the film's equilibria with its two neighbouring solids. In rev-vdW-DF2's tests of this slab with Cl, CO and an adatom, a finer k-mesh than the energies' moved an energy of adsorption by up to 0.007 eV (0.5%), a wider cell (where the site was the same) by 0.009 eV (0.7%), and more held layers by 0.07 eV (5.0%), where the percentages are of those energies' mean size. The film is taken to be this form of the crystal, though it may grow in another, or be amorphous.", "method": "Plane-wave PAW DFT in our DFT code. rev-vdW-DF2 made the structures and vibrations, from starts that learned potentials proposed, and r²SCAN+rVV10, optB88-vdW and RPBE are single points on those structures. optB88-vdW is close kin to rev-vdW-DF2, so their agreement shows little. RPBE has no dispersion, so it binds large fragments too weakly, to the slab and to each other. A star marks what is adsorbed. Energies are electronic, with no zero-point energy unless they say so. PET-MAD ran with D3 dispersion. The slab is Ni48Si24, with its lowest 32 atoms held, in a cell of 1.05 nm² by 25 Å, with a dipole correction. Its k-mesh is 2×2 shifted for structures and 3×3 for energies, which are extrapolated from a Gaussian smearing of 0.2 eV. Each energy had a search for lower electronic states. rev-vdW-DF2's also tested for a magnet, and the other methods have spin only where it found one. In a bond or a structure the slab's atoms are marked (s) and the layer's (l), and z is from the slab's highest atom under the layer alone. Atoms count as bonded within 1.22 times the sum of their covalent radii plus 0.1 Å, and hollows of different stacking aren't told apart. Wavenumbers are with the slab held still, so by the reduced mass the stretch of a bond to one of its atoms is too low, by up to about half where that atom is much the lighter. The layer is held still too, so the stretch of a heavy atom's bond to one of its light atoms can be several times too low. The layer's copies are spectators, and whatever the equation names is added to them. Every structure has that same count, which stay whole on the slab but are arranged anew, and its energy is taken against the layer alone, as its own search arranged it, which needn't be the lowest way. What is added can squeeze the spectators into the rest of a small cell, which can cost more than on a wide face at this coverage. Only a metal atom that is added, bare or in a complex, may bond to spectators, and not if one of its ligands is their like. Any other bond to one counts as another species, and so as another step. Whether such a layer would form, or last at a process's temperature, isn't tested here. Each reactant and product is at its lowest found, in a cell of its own with the whole layer. But Ni(CH2CHCH2)(Cp)* was sought by landing the free molecule, so a lower form may lie behind a barrier. A path may pass through such a form, and the values still count from the given one.", "the_layer_alone_in_rev-vdW-DF2": {"copies_by_their_bonds": {"C to 1 Ni (×3)": 2}}, "search": "The learned potential PET-MAD began 18 scans and 40 guesses with the bonds half made, tried tops in 64 further arrangements of the spectators, and refined the lowest. DFT tried 3 of its lowest paths, and a lower one may exist. Moves between sites, of the spectators too, are taken to be faster than the step.", "known_errors": ["Against 15 barriers of small molecules on Ru, Rh, Ir and NiAl, derived from measurements (three are those of functionals that match molecular beams, one of them RPBE), the mean absolute error was 0.41 eV (46% of the mean size) in rev-vdW-DF2, 0.50 (55%) in r²SCAN+rVV10, 0.35 (39%) in optB88-vdW and 0.16 (18%) in RPBE. On average rev-vdW-DF2 put the 7 from the gas 0.56 eV (77%) too low, the 5 splittings on the surface 0.29 eV (31%) too low and the 3 recombinations 0.28 eV (22%) too high. In rev-vdW-DF2, 29 differences between them of over 0.2 eV (0.87 on average) were 58% off, and 86% had the right sign. So rev-vdW-DF2 missed our pass mark (0.2 eV and 25%, with differences under 50% off and 85% right in sign). RPBE met it. Trends between faces are barely tested. No measured case had a halogen, a precursor or a large ligand, or was on Mo or a silicide.", "In all 26 whole reactions that were checked against tabulated enthalpies (of metal halides, carbonyls and RuO₄), all four methods put the way from the gaseous precursor to the film too far uphill, by a mean 1.6 to 1.9 eV a molecule (47% to 57% of the mean size). Their spread doesn't show this error, and how it's shared among the steps is unknown.", "That check is of clean faces. Among spectators only two values were checked, water's binding among O on Ru and CO's barrier to burning among O on Rh (with 0.44 of a layer, against the measured 0.5), and the mean absolute error was 0.18 eV (20% of the mean size) in rev-vdW-DF2, 0.33 (37%) in r²SCAN+rVV10, 0.18 (21%) in optB88-vdW and 0.27 (30%) in RPBE. These are too few for a pass.", "A lower arrangement may exist. A fragment that is no step's reactant has seldom had such a start.", "Of 161 random states and tops on covered faces, a search twice as long from another seed found one lower by over 0.1 eV for 29 (18%), by 1.12 eV at most, and only a higher one for 25. It found one for 1 of the 2 that had none.", "In 14 random cases with no spin in the narrower cells, VASP's r²SCAN+rVV10 gave the saddles' heights over their two ends within 0.008 eV of this program's on average (1.0% of their mean size), and 0.04 eV at worst."], "outcome": "The top is a saddle that was converged on DFT's forces, with a negative curvature along its mode. DFT relaxations from its two sides gave the structures before and after it. Those could stop at 0.05 eV/Å, so either may be a shelf and no true minimum.", "top_above_the_reactants_eV": {"covered": {"rev-vdW-DF2": 1.23, "r²SCAN+rVV10": 1.28, "optB88-vdW": 1.25, "RPBE": 0.92, "range": "0.36 eV, 31% of their mean size (0.05 eV without RPBE)"}, "clean": {"rev-vdW-DF2": 1.43, "r²SCAN+rVV10": 1.39, "optB88-vdW": 1.5, "RPBE": 1.56}}, "top_above_the_free_molecule_eV": {"covered": {"rev-vdW-DF2": -0.81, "r²SCAN+rVV10": -1.03, "optB88-vdW": -0.71, "RPBE": 1.48, "range": "2.51 eV, 249% of their mean size (0.32 eV without RPBE)", "signs": "differ, but only by RPBE's"}, "clean": {"rev-vdW-DF2": -1.83, "r²SCAN+rVV10": -2.17, "optB88-vdW": -1.6, "RPBE": 0.26}}, "rise_of_the_top_from_the_clean_face_eV": {"rev-vdW-DF2": 1.02, "r²SCAN+rVV10": 1.14, "optB88-vdW": 0.89, "RPBE": 1.22, "range": "0.33 eV, 31% of their mean size (0.25 eV without RPBE)", "signs": "agree"}, "entrance": "PET-MAD pressed the molecule through the layer onto the slab and lifted it off in several ways, and DFT relaxed only the highest point of the lowest one or two, with the height of its centre held and springs that keep its bonds from stretching far, which can raise it. A point whose layer then moved by over 0.8 Å is passed over, so the easiest way in may be lower. It lay 5.1 Å from the slab, and at -0.27 eV against the free molecule in rev-vdW-DF2. So no clear barrier over the gas was seen, but the potential may hide one further in. The layer moved by up to 0.4 Å in that relaxation, so a point further in may lie higher.", "rates": {"about": "By transition-state theory, at kT/h over the highest in free energy of the top and the two sides, with no tunnelling, diffusion or count of equivalent paths. Where two fragments meet, a constant is per site, and is to be multiplied by both coverages. The adsorbate's atoms vibrate harmonically on a rigid slab, with imaginary modes and those under 50 cm⁻¹ raised to that, which understates the entropy of what is loosely bound. They leave out the layer's own vibrations and the entropy of its arrangements. The products apart have no energy here, so no rise to them is counted.", "°C": [200, 300, 400], "forward": {"rev-vdW-DF2_zero_point_change_to_the_top_eV": -0.19, "rev-vdW-DF2_prefactor_over_the_top_at_300_°C_per_s": "2.4e+13", "log10_rate_constant_per_s": {"rev-vdW-DF2": [2.3, 4.3, 5.7], "r²SCAN+rVV10": [1.7, 3.8, 5.3], "optB88-vdW": [2.1, 4.1, 5.6], "RPBE": [5.5, 7.0, 8.0], "range": [3.8, 3.2, 2.7], "range_without_RPBE": [0.6, 0.5, 0.4]}}, "from_the_gas": {"about": "Of an ideal gas that is trapped at every collision, and then either leaves or takes this step, on 15 sites a nm². It assumes a free way to where the path begins, which may be a ready hole in the layer, so the real chance may be orders of magnitude lower.", "collisions_per_site_and_s_at_10_Pa": [6300.0, 5700.0, 5300.0], "log10_chance_per_collision_if_the_way_in_is_free": {"rev-vdW-DF2": [0.0, 0.0, 0.0], "r²SCAN+rVV10": [0.0, 0.0, 0.0], "optB88-vdW": [0.0, 0.0, 0.0], "RPBE": [-19.8, -17.2, -15.4], "range": [19.8, 17.2, 15.4], "range_without_RPBE": [0.0, 0.0, 0.0]}}}, "in_rev-vdW-DF2": {"apart": {"Ni(CH2CHCH2)(Cp)*": "Ni to 1 Ni and 2 Si; C to 1 Ni (×5)"}, "along_the_path": {"before": {"eV_against_the_top_on_the_structures_mesh": -0.4, "parting_C12–H13_Å": 1.15, "bonded": "Ni to 3 Ni and 2 Si; C to 1 Ni and 1 Si; C to 1 Ni (×2); H to 1 Ni"}, "top": {"eV_against_the_top_on_the_structures_mesh": 0.0, "parting_C12–H13_Å": 1.63, "bonded": "Ni to 2 Ni and 2 Si; C to 1 Ni and 1 Si; C to 1 Ni (×2); H to 1 Ni"}, "after": {"eV_against_the_top_on_the_structures_mesh": -0.15, "parting_C12–H13_Å": 2.35, "bonded": "Ni to 2 Ni and 2 Si; C to 1 Ni and 1 Si; C to 1 Ni (×2); H to 2 Ni"}}, "at_the_top": {"bonds_to_the_slab_Å": {"Ni1–Si(s)": [2.35, 2.69], "Ni1–Ni(s)": [2.46, 2.52], "C2–Si(s)": [2.0], "C2–Ni(s)": [2.27], "C10–Ni(s)": [2.12], "C12–Ni(s)": [1.93], "H13–Ni(s)": [1.57]}, "own_bonds_Å": {"Ni1–C5": 2.13, "C2–C5": 1.48, "Ni1–C7": 2.09, "C5–C7": 1.38, "Ni1–C12": 2.04, "C10–C12": 1.49, "C12–C14": 1.43, "C14–C16": 1.43, "C10–C18": 1.44, "C16–C18": 1.39}, "bader_charge_e": -0.97, "bader_charges_e": {"Ni1": 0.24, "C2": -0.58, "C5": -0.1, "C7": -0.14, "C10": -0.18, "C12": -0.28, "C14": -0.09, "C16": -0.05, "C18": -0.06}, "work_function_eV": {"the_layer_alone": 4.36, "with_it": 4.09}, "wavenumbers_cm-1": "811i 75 87 104 139 151 171 178 205 215 224 239 323 337 362 446 456 555 570 610 635 644 697 725 766 801 813 848 871 895 925 964 996 1018 1044 1086 1109 1151 1157 1229 1245 1279 1337 1368 1371 1422 1502 1528 2632 2948 2995 3031 3036 3094 3106 3118 3128", "to_the_nearest_spectators_Å": ["H11–H(l) 2.14", "C7–H(l) 2.47"], "structure_Å": "Ni1 0.00 0.00 0.93; C2 0.81 -2.88 1.00; H3 0.04 -3.71 1.00; H4 1.77 -3.36 1.21; C5 0.42 -1.81 1.96; H6 1.21 -1.44 2.62; C7 -0.89 -1.44 2.16; H8 -1.19 -0.87 3.04; H9 -1.67 -1.99 1.63; C10 2.47 1.15 1.67; H11 3.29 1.75 1.25; C12 1.06 1.62 1.55; H13 1.18 3.08 0.85; C14 0.45 1.37 2.82; H15 -0.56 1.66 3.10; C16 1.41 0.79 3.69; H17 1.23 0.49 4.72; C18 2.62 0.66 3.01; H19 3.56 0.28 3.44; Ni(s) 0.60 0.26 -1.51; Si(s) -1.58 0.65 -0.70; Si(s) 1.19 -1.82 -0.65; Ni(s) 0.16 2.26 -0.03; Ni(s) -0.38 -3.54 -0.81; Ni(s) 2.64 -0.04 -0.07; H(l) 4.94 3.02 1.74; H(l) -3.16 -0.48 1.94"}}, "notes": ["Ni(CH2CHCH2)(Cp)* is bound differently on the clean face (Ni to 3 Ni and 2 Si; C to 2 Ni; C to 1 Ni (×5)), so the two faces' values are of unlike states.", "In RPBE the reactant lies above the free molecule at this structure, so barriers and rates from that state mean little there."], "doubts": ["Some of these results are doubtful; see the notes after them."], "notes_on_the_results": {"doubts": ["Ni(CH2CHCH2)(Cp)* has a ring that lies on the surface, and holds its Ni by only one carbon, so it's well on the way to splitting.", "Ni(CH2CHCH2)(Cp)* on the clean face has a ring that lies on the slab, and holds its Ni by only one carbon, so it's well on the way to splitting."]}, "run_times": ["a search for a fragment's layers with the learned potential PET-MAD (152 atoms): 7,235 s on 16 vCPUs (AMD EPYC).", "anneals by molecular dynamics, and relaxations with a learned potential, and not DFT (88 atoms): 114 s on one shared H100.", "relaxations with a learned potential, and not DFT (88 atoms): 1 s on one shared H100.", "rev-vdW-DF2 relaxation of a slab in our DFT code, 5 runs (88 atoms): 122 to 305 s each on 16 vCPUs (AMD EPYC, Intel Xeon).", "rev-vdW-DF2 single point on a slab in our DFT code, with a search for lower electronic states, 3 runs (88 to 107 atoms): 39 to 364 s each on 16 vCPUs (AMD EPYC, Intel Xeon).", "a search for a fragment's poses with the learned potential PET-MAD (91 atoms): 1,487 s on 16 vCPUs (AMD EPYC).", "a search for a step's saddles with the learned potential PET-MAD, 2 runs (91 to 107 atoms): 1,383 to 2,697 s each on 16 vCPUs (AMD EPYC, Intel Xeon).", "a search for a fragment's poses among spectators with the learned potential PET-MAD (107 atoms): 2,567 s on 16 vCPUs (Intel Xeon).", "rev-vdW-DF2 search for a saddle and its ends in our DFT code, with the learned potential PET-MAD choosing the steps (107 atoms): 2,613 s on 16 vCPUs (Intel Xeon).", "r²SCAN+rVV10 single point on a slab in our DFT code, with a search for lower electronic states, 2 runs (88 to 107 atoms): 178 to 364 s each on 16 vCPUs (AMD EPYC, Intel Xeon).", "optB88-vdW single point on a slab in our DFT code, with a search for lower electronic states, 2 runs (88 to 107 atoms): 48 to 109 s each on 16 vCPUs (AMD EPYC, Intel Xeon).", "RPBE single point on a slab in our DFT code, with a search for lower electronic states, 2 runs (88 to 107 atoms): 41 to 54 s each on 16 vCPUs (AMD EPYC).", "rev-vdW-DF2 force constants of an adsorbate by finite differences in our DFT code, 4 runs (107 atoms): 337 to 900 s each on 16 vCPUs (AMD EPYC, Intel Xeon)."]}